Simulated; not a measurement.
{"formula": "HfVF6", "space_group": "C2/m", "property": "altermagnetism and spin splitting", "method": {"name": "r²SCAN+U (U = 1 eV on V)", "program": "dft", "known_error": "Its classing of a given order agreed with a second analysis for all 137 antiferromagnets in our tests, so it is as sure as the calculated order and structure."}, "notes": ["These values belong to the calculated collinear order, which may well not be the real one, and another order would have others.", "The values leave out spin–orbit coupling.", "The remaining notes are on the crystal's structure and ground state.", "In our tests on five chlorides and bromides, the gap in r²SCAN with a U was up to 1.5 eV too narrow. We have tested no fluoride, whose gap may be several eV too narrow.", "r²SCAN+U can choose the wrong magnetic order, or give one to a crystal that really has none."], "values": {"is_altermagnet": false, "largest_spin_moment_within_a_sphere_μB": 2.28}, "structure": {"cell": {"a": 9.853, "b": 5.761, "c": 5.687, "beta": 125.25}, "sites": [["Hf", "2a", 0, 0, 0], ["V", "2d", 0, 0.5, 0.5], ["F", "4i", 0.2454, 0, 0.1891], ["F", "8j", 0.0281, 0.2454, 0.2737]], "relaxed_in": "r²SCAN+U (U = 1 eV on V)", "starting_structure": "a calculated one from the Alexandria database"}, "ground_state": {"method": "r²SCAN+U", "program": "dft", "energy_above_hull_meV_per_atom": 0, "magnetic_order": "antiferromagnetic"}, "notes_on_the_results": {"notes": ["In the calculated order, spins are opposed in all of the V–V pairs at 5.69 Å and in half at 5.71 Å. The real crystal's pattern can be another.", "It isn't an altermagnet, since a translation takes one spin's atoms to the other's, which makes the two spins' bands the same at every k-point. None of the orders that were searched is one."]}}